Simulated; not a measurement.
{"formula": "Ba2PdPt4Sn3", "space_group": "P-4m2", "property": "orbital make-up of the electronic states", "method": {"name": "r²SCAN, with Löwdin's projections of the states", "program": "our DFT code", "known_error": "In our tests on 61 crystals, our DFT code and VASP agreed within 0.05 eV on a centre and 1 point on a share nine times in ten, but another choice of orbitals often changes a share by 10 to 60% of itself, and typically moves a centre by 0.1 eV, or by 0.3 for an early metal's d and 0.7 for a metal's p."}, "notes": ["Our DFT code projects the states on free atoms' orbitals, made orthogonal by Löwdin's method, and our own script averages over energy, so counts and shares are approximate.", "A shell's centre is the mean energy of the middle 80% of its filled states, over all its element's atoms, and its marks are the means around their 10% and 90% points. Its count includes its share of the bonds, so a formally empty shell has one too.", "Energies are from the Fermi level, and states are counted down to −12 eV, or −17 for Ba 5p, Sn 5s and Sn 5p. A shell may have gaps between its marks, so its centre is a mean and needn't be a level. Weight in a distant band can pull a mark far out, and the centre too.", "Densities of states are of both spins, and are converged to about 5%, except beside narrow peaks and in dips. Those at the Fermi level are averaged over about 0.1 eV, so beside a steep edge they take in its tail.", "The rest of the states lies in shells that aren't named, such as most elements' outer s, or in no orbital, as between the atoms. Most metals' empty p shells aren't projected on, so their neighbours' counts and shares take in part of that weight.", "The empty d shell of Ba is projected on for the shares, and not for the counts.", "The d shell of Ba is wide enough to take in part of the neighbours' states, so its weight at the Fermi level can be too high.", "These states are calculated without spin–orbit coupling, which would split Ba 5p, Pt 5d and Sn 5p."], "structure": {"cell": {"a": 4.636, "c": 10.937}, "sites": [["Ba", "2g", 0, 0.5, 0.2428], ["Pd", "1a", 0, 0, 0], ["Pt", "1c", 0.5, 0.5, 0.5], ["Pt", "1d", 0, 0, 0.5], ["Pt", "2g", 0, 0.5, 0.8667], ["Sn", "1b", 0.5, 0.5, 0], ["Sn", "2g", 0, 0.5, 0.6227]], "relaxed_in": "r²SCAN", "starting_structure": "a calculated one from the Alexandria database"}, "values": {"filled_shells": {"Ba 5p": {"electrons_per_atom": 6.0, "centre_eV": -13.29, "lower_mark_eV": -13.4, "upper_mark_eV": -12.4}, "Pd 4d": {"electrons_per_atom": 9.4, "centre_eV": -2.21, "lower_mark_eV": -3.9, "upper_mark_eV": -0.8}, "Pt 5d": {"electrons_per_atom": 9.2, "centre_eV": -3.11, "lower_mark_eV": -4.5, "upper_mark_eV": -1.4}, "Sn 5s": {"electrons_per_atom": 1.6, "centre_eV": -7.63, "lower_mark_eV": -9.1, "upper_mark_eV": -1.8}, "Sn 5p": {"electrons_per_atom": 2.9, "centre_eV": -3.26, "lower_mark_eV": -5.8, "upper_mark_eV": -0.5}}, "states_at_the_fermi_level_per_eV_per_atom": 0.53, "mean_states_per_eV_per_atom_in_ranges_from_the_fermi_level": {"−1.5 to 0 eV": 0.78, "−0.3 to 0 eV": 0.59, "0 to 0.3 eV": 0.5, "0 to 1.5 eV": 0.45}, "shares_at_the_fermi_level_percent": {"Sn 5p": 32, "Pt 5d": 27, "Ba 5d": 16, "Pd 4d": 9, "Sn 5s": 4, "the rest": 12}, "states_at_the_fermi_level_per_eV_per_atom_of_its_element": {"Ba 5d": 0.43, "Pd 4d": 0.5, "Pt 5d": 0.35, "Sn 5s": 0.066, "Sn 5p": 0.56}}, "ground_state": {"method": "r²SCAN", "program": "our DFT code", "energy_above_hull_meV_per_atom": 71, "magnetic_order": "none"}, "notes_on_the_results": {"notes": ["Within 1.5 eV of the Fermi level the density of states, per eV and atom and averaged over about 0.1 eV, is highest (1.11) at the lower end of that range. Within 1.5 eV of the Fermi level it is lowest (0.31) at the upper end of that range."]}, "run_times": {"this_property": ["Our DFT code, r²SCAN single point with density of states, 2 runs (10 atoms, 256 k-points, 1,176-point k-mesh for the density of states): 81 to 89 s each on 16 vCPUs (Intel Xeon).", "Of these, the runs added for the analysis of the shells (methods run: r²SCAN) used 22 vCPU-minutes.", "Of these, the runs added for the analysis of the Fermi level (methods run: r²SCAN) used 24 vCPU-minutes.", "A calculation may also rest on runs that weren't added for it."]}}